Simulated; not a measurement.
{"formula": "W", "space_group": "Im-3m", "property": "the elastic constants, and the bulk, shear and Young's moduli, in a hybrid", "method": {"name": "small strains in a hybrid, starting from the crystal as relaxed in PBE0", "program": "dft", "run_in": "PBE0", "as_run": ["The DFT code strained the relaxed crystal in PBE0. Its stresses are corrected for a coarse k-mesh by runs of r²SCAN. r²SCAN has next to no gap there, so that correction is rough. With unscreened exchange a metal's shear constants may be further off."], "in_general": "The crystal is strained slightly along each independent direction, in the hybrid that relaxed it and its own magnetic order. Each cell's atoms are relaxed on a coarse k-mesh, and r²SCAN's change of stress on a fine one corrects for that, except in a magnetic or correlated insulator, or where a strain nearly closes r²SCAN's gap. The moduli are Hill's means at 0 K. The DFT code relaxes the crystal and each strained cell's atoms, and gives the stresses. Our own scripts combine them and fit the constants."}, "caution": "Some of these results are doubtful; see the notes after them.", "structure": {"cell": {"a": 3.165}, "sites": [["W", "2a", 0, 0, 0]], "relaxed_in": "PBE0", "starting_structure": "a measured one from the Crystallography Open Database"}, "values": {"bulk_modulus_in_GPa": 337, "shear_modulus_in_GPa": 187, "Young's_modulus_in_GPa": 474}, "notes_on_the_results": {"notes": ["The DFT code strained the relaxed crystal in PBE0. Its stresses are corrected for a coarse k-mesh by runs of r²SCAN. r²SCAN has next to no gap there, so that correction is rough. With unscreened exchange a metal's shear constants may be further off.", "Elastic constants in GPa (atoms relaxed under strains of about 2%): C₁₁ = 597, C₁₂ = 208, C₄₄ = 182.", "A polycrystal, by Hill's mean: bulk modulus 337 GPa, shear modulus 187 GPa, Young's modulus 474 GPa, Poisson's ratio 0.27.", "With 4,096 k-points on the coarse mesh in place of 2,744, the bulk and shear moduli are 340 and 180 GPa, and single strains' stiffnesses move by up to 9%.", "Held at the hybrid's lattice and not its own, and with its atoms relaxed, r²SCAN gives a bulk modulus of 327 GPa and a shear modulus of 164 GPa."], "on_the_method": {"caveats": ["With 4,096 k-points on the coarse mesh in place of 2,744, the bulk and shear moduli are 340 and 180 GPa, and single strains' stiffnesses move by up to 9%."]}}, "run_times": {"this_calculation": ["r²SCAN relaxation in a fixed cell for the elastic constants (1 atom, 30×30×30 k-mesh, 1 step): 7 s on 4 vCPUs (Intel Xeon).", "r²SCAN relaxation in a fixed cell for the elastic constants, 2 runs (1 atom, 30×30×30 k-mesh, 1 step): 7 to 11 s each on 16 vCPUs.", "PBE0 relaxation in a fixed cell for the elastic constants, 2 runs (1 atom, 14×14×14 k-mesh, 1 step): 54 to 84 s each on 16 vCPUs.", "r²SCAN single point for the elastic constants, 6 runs (1 atom): from 2 s (16×16×16 k-mesh) to 20 s (30×30×30 k-mesh) on 4 vCPUs, summing to 50 s.", "PBE0 single point for the elastic constants, 2 runs (1 atom, 16×16×16 k-mesh): 74 s to 2.6 min each on 16 vCPUs (Intel Xeon).", "Together these used 1.8 vCPU-hours."]}}